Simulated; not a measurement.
{"material": "amorphous Sn₇₇W₁₄Ge₉ oxide", "family": "amorphous oxide semiconductors", "design": {"base": "Sn", "second": "Ge", "second_percent": 9, "third": "W", "third_percent": 14, "fourth": null, "fourth_percent": 0}, "nominal_atomic_percent": {"Ge": 2.87, "O": 68.15, "Sn": 24.52, "W": 4.46}, "method": "One cell of this glass, which learned potentials quenched from the melt and DFT then relaxed. One cell's values scatter about the glass's. Springs kept the hot anions from pairing. So fast a quench leaves more disorder than a real glass has, and the composition may really crystallise or unmix. VASP then calculated the cells in r²SCAN+rVV10 at one k-point, without spin. A cell counts as relaxed if no force is over 0.15 eV/Å. A learned potential proposes how the ions follow a strain or a field, and directions in which it slides are pinned. That can leave one cell's modulus a fifth too high. The moduli are Voigt's averages, an upper bound. Neighbours are counted within 1.32 times the cation's usual distance to its three nearest anions, and their means are over the cations. The mean bond length averages each kind of bond's median. The formation energy is from the elements' crystals and molecules, whose runs had their own cutoff and k-meshes, with no correction. The electrons' responses are plain r²SCAN's. The spectrum is of independent electrons on a finer mesh, with the empty bands raised by HSE06's shift. Tauc's line is fitted where α is 30,000 to 200,000 per cm, and no gap is given where it ends well below the cells' lowest transitions. The index is at 633 nm, from ε∞ in a finite field, with that spectrum's dispersion.", "check_against_measurements": {"summary": "Against measurements on dense films and bulk glasses of oxides and oxynitrides, this method's mean error, and its root-mean-square error in a change, were: density 1% low and 5% (45 cases); Young's modulus 18% low and 21% (29 cases); index 1% high and 3% (34 cases); dielectric constant κ 3% low and 37% (76 cases); Tauc gap 13% low and 23% (31 cases, and 1 with no value). Over amorphous materials of all sorts, they were 1% high and 2% for 50 bond lengths, and 1% high and 13% for 53 coordination numbers. No formation energy or thermal conductivity was compared.", "properties": {"density": {"bar": "met", "least_change_taken_as_resolved": "12%"}, "Young's modulus": {"bar": "missed, with an error in a change of 21% (23% among films), against a bar of 11% and 64% for predicting no change", "least_change_taken_as_resolved": "26%"}, "refractive index": {"bar": "missed, with an error in a change of 4.1% among films, against a bar of 3.5% and 19% for predicting no change", "least_change_taken_as_resolved": "7%"}, "dielectric constant κ": {"bar": "missed, with an error in a change of 37% (45% among films), against a bar of 15% and 90% for predicting no change", "least_change_taken_as_resolved": "57%"}, "mean bond length": {"bar": "missed, with an error in a change of 2.7% among films, against a bar of 2% and 22% for predicting no change", "least_change_taken_as_resolved": "4%"}, "mean coordination number": {"bar": "missed, with an error in a change of 13% (15% among films), against a bar of 10% and 69% for predicting no change", "least_change_taken_as_resolved": "17%"}}}, "atoms_in_the_cell": {"Ge": 3, "O": 66, "Sn": 24, "W": 4}, "density_g_per_cm3": 6.537, "youngs_modulus_gpa": 110.312, "mean_coordination": 5.903, "mean_bond_length_angstrom": 2.037, "formation_energy_ev_per_atom": -1.78, "bulk_modulus_gpa": 91.931, "shear_modulus_gpa": 42.427, "failures": [], "structure_from_the_learned_potential": {"cubic_cell_side_angstrom": 10.801, "positions_angstrom": {"Ge": [[4.648, 3.873, 8.311], [2.711, 5.892, 10.533], [10.773, 4.03, 10.521]], "O": [[9.981, 0.696, 3.023], [9.191, 4.763, 0.065], [1.809, 6.333, 1.276], [10.474, 8.132, 7.852], [8.147, 9.651, 3.545], [7.897, 6.168, 4.264], [7.882, 7.025, 7.518], [0.318, 8.986, 2.829], [2.063, 7.355, 9.393], [3.071, 2.387, 9.328], [1.157, 5.188, 9.76], [5.362, 9.457, 0.22], [4.647, 7.773, 7.767], [9.255, 3.94, 3.415], [10.029, 9.957, 5.734], [0.746, 3.363, 1.091], [0.291, 2.049, 5.042], [9.943, 5.557, 8.419], [7.698, 2.296, 1.336], [10.525, 2.788, 9.35], [4.497, 10.523, 7.334], [7.801, 1.598, 3.923], [1.7, 6.357, 6.979], [2.374, 1.622, 2.554], [3.847, 5.351, 9.133], [0.78, 3.779, 7.126], [2.964, 2.976, 4.569], [5.945, 5.08, 7.762], [5.463, 3.528, 10.137], [6.628, 4.604, 1.663], [2.306, 7.219, 4.423], [4.098, 7.204, 0.053], [4.552, 0.727, 4.726], [10.246, 7.391, 10.332], [1.713, 10.407, 4.374], [3.077, 4.305, 0.59], [5.002, 6.109, 5.412], [8.875, 4.692, 6.208], [9.041, 1.846, 6.794], [3.194, 10.338, 9.921], [5.305, 2.853, 3.141], [6.177, 7.847, 2.731], [0.061, 6.245, 2.941], [8.116, 10.086, 8.255], [8.826, 7.521, 1.918], [1.044, 0.551, 0.542], [3.492, 10.009, 2.032], [6.078, 10.777, 2.744], [2.114, 8.882, 6.448], [4.284, 1.869, 0.911], [6.245, 0.708, 9.444], [1.043, 4.617, 4.692], [1.802, 8.693, 0.67], [5.384, 2.295, 7.682], [10.018, 7.389, 5.27], [7.057, 7.908, 9.774], [7.918, 2.983, 8.755], [3.605, 3.95, 6.765], [4.419, 9.0, 5.074], [8.468, 10.215, 0.6], [6.527, 4.008, 5.067], [7.208, 8.352, 5.353], [2.249, 1.361, 6.709], [6.958, 5.569, 10.035], [3.875, 5.009, 3.075], [7.316, 0.19, 5.979]], "Sn": [[8.738, 8.733, 6.756], [0.774, 8.629, 4.864], [3.596, 7.419, 6.115], [6.093, 10.06, 4.718], [9.923, 5.39, 4.56], [2.239, 2.151, 0.447], [4.272, 0.903, 8.84], [7.117, 9.827, 10.073], [4.786, 3.865, 1.383], [4.537, 4.149, 4.882], [1.033, 0.099, 2.471], [8.075, 0.469, 2.188], [6.999, 5.746, 6.141], [7.392, 3.453, 3.214], [7.426, 3.657, 10.625], [8.594, 6.559, 9.619], [9.645, 3.558, 7.725], [4.319, 1.012, 2.745], [5.441, 6.686, 9.17], [1.982, 5.619, 3.186], [9.37, 0.932, 5.007], [3.172, 10.535, 5.855], [0.126, 7.598, 1.394], [7.269, 1.258, 7.715]], "W": [[3.544, 9.148, 0.423], [0.714, 6.752, 8.38], [7.768, 7.828, 3.332], [1.659, 2.853, 5.851]]}}, "structure_relaxed_by_dft": {"cubic_cell_side_angstrom": 10.727, "positions_angstrom": {"Ge": [[4.593, 3.836, 8.348], [2.706, 5.943, 10.44], [10.704, 4.098, 10.524]], "O": [[9.957, 0.676, 2.933], [9.142, 4.82, 0.193], [1.877, 6.419, 1.299], [10.336, 8.14, 7.703], [7.956, 9.425, 3.524], [7.91, 5.849, 4.026], [7.785, 7.127, 7.559], [0.266, 8.901, 2.796], [2.044, 7.4, 9.287], [3.189, 2.562, 9.215], [1.143, 5.243, 9.727], [5.221, 9.522, 0.287], [4.618, 7.708, 7.618], [9.294, 3.457, 3.864], [9.89, 9.956, 5.607], [0.796, 3.501, 1.194], [0.563, 1.904, 5.148], [9.84, 5.564, 8.433], [7.727, 2.27, 1.404], [10.441, 2.822, 9.383], [4.519, 10.343, 7.193], [7.661, 1.398, 4.008], [1.613, 6.302, 6.918], [2.34, 1.668, 2.552], [3.82, 5.369, 9.065], [0.746, 3.729, 7.145], [3.052, 2.852, 4.592], [5.907, 5.069, 7.704], [5.489, 3.569, 10.113], [6.687, 4.575, 1.737], [2.213, 7.121, 4.34], [4.061, 7.256, 0.009], [4.581, 0.677, 4.669], [10.186, 7.437, 10.22], [1.703, 10.319, 4.305], [3.109, 4.365, 0.599], [4.953, 6.032, 5.33], [8.81, 4.785, 6.257], [8.882, 1.9, 6.665], [3.105, 10.309, 9.701], [5.337, 2.812, 3.14], [6.108, 7.531, 2.599], [10.719, 5.948, 2.801], [8.153, 10.164, 8.357], [8.762, 7.417, 1.782], [1.062, 0.691, 0.451], [3.299, 10.012, 1.967], [5.993, 10.643, 2.621], [2.071, 8.804, 6.384], [4.269, 1.928, 0.911], [6.049, 0.739, 9.317], [1.135, 4.519, 4.725], [1.65, 8.754, 0.606], [5.357, 2.324, 7.503], [9.912, 7.281, 5.089], [6.905, 7.958, 9.781], [7.865, 2.931, 8.759], [3.527, 3.951, 6.747], [4.371, 8.853, 4.913], [8.398, 10.125, 0.604], [6.533, 3.949, 5.129], [7.159, 7.934, 5.25], [2.455, 1.33, 6.844], [6.93, 5.587, 9.998], [3.864, 4.92, 3.067], [7.179, 10.519, 6.108]], "Sn": [[8.533, 8.877, 6.717], [0.689, 8.584, 4.829], [3.513, 7.317, 6.01], [6.059, 9.889, 4.583], [9.918, 5.257, 4.576], [2.26, 2.28, 0.477], [4.093, 0.93, 8.527], [6.974, 9.878, 10.048], [4.82, 3.891, 1.409], [4.568, 4.076, 4.872], [1.113, 0.039, 2.342], [8.018, 0.396, 2.217], [6.961, 5.831, 6.083], [7.394, 3.36, 3.298], [7.443, 3.676, 10.62], [8.496, 6.664, 9.565], [9.54, 3.562, 7.732], [4.279, 1.014, 2.709], [5.42, 6.669, 9.053], [1.959, 5.494, 3.114], [9.482, 1.153, 4.866], [3.161, 10.416, 5.74], [0.113, 7.51, 1.381], [7.181, 1.238, 7.649]], "W": [[3.421, 9.149, 0.311], [0.651, 6.79, 8.316], [7.694, 7.566, 3.225], [1.824, 2.872, 5.967]]}}, "run_times": ["melt and quench on the learned potential PET-MAD-S 1.6 (with VASP's single points, to correct its pressure), 6 runs (97 to 101 atoms): 2,138 to 4,416 s each on 16 vCPUs (AMD EPYC, Intel Xeon).", "r²SCAN+rVV10 relaxation in VASP, 6 runs (97 to 101 atoms): 605 to 6,919 s each on 16 vCPUs (AMD EPYC, Intel Xeon).", "r²SCAN response to a field in VASP, 4 runs (98 to 101 atoms): 1,384 to 1,896 s each on 16 vCPUs (AMD EPYC, Intel Xeon).", "r²SCAN+rVV10 force constants in VASP, 4 runs (98 to 101 atoms): 841 to 1,257 s each on 16 vCPUs (AMD EPYC, Intel Xeon).", "r²SCAN+rVV10 elastic constants in VASP, 6 runs (97 to 101 atoms): 1,481 to 2,329 s each on 16 vCPUs (AMD EPYC, Intel Xeon).", "HSE06 levels in VASP, 4 runs (98 to 101 atoms): 239 to 278 s each on 16 vCPUs (Intel Xeon).", "r²SCAN optical spectrum in VASP, 4 runs (98 to 101 atoms): 1,352 to 1,566 s each on 16 vCPUs (AMD EPYC, Intel Xeon)."]}